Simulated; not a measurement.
{"series": "Ions by the loss of Cl from MoClₙ(OMe), in the gas", "what_changes": "the number of Cl ligands, n", "about": "These values are gathered from the members' own records, and the series may have further members that aren't given here. A pair of members is compared in the methods that have both. The methods disagree on it if two put it in opposite orders, each by more than any stated margin, and it's otherwise too close to tell if one is within that margin. Signs are counted likewise. A percentage is null where the mean size is within the margin. Agreement between methods doesn't show that they're right.", "quantities": [{"quantity": "the threshold at 0 K of dissociative attachment, with the electron on what is lost, in eV", "methods_and_checks": ["A threshold is the least energy that an electron has to bring for the parts at rest, with no barrier or resonance calculated, and a negative one means that the step gives out energy. Single points in PySCF, in a triple-zeta basis with diffuse functions (quadruple zeta for CCSD(T)), on ωB97X-D3(BJ) structures, with a shared spin–orbit shift and, unless the value is vertical, zero-point energy. A member may never have been made. Each ion has the lowest form that any start reached. Other isomers weren't searched for, and may lie lower. Thresholds of attachment aren't checked against measurements."], "members": [{"member": "e⁻ + MoCl(OMe) → Mo(OMe) + Cl⁻", "ωB97M-V": 0.75, "PBE0-D3(BJ)": 0.76, "r²SCAN-D4": 0.74, "B2GP-PLYP-D3(BJ)": 0.86, "CCSD(T)": 0.8}, {"member": "e⁻ + MoCl2(OMe) → MoCl(OMe) + Cl⁻", "ωB97M-V": 0.64, "PBE0-D3(BJ)": 0.69, "r²SCAN-D4": 0.71, "B2GP-PLYP-D3(BJ)": 0.75, "CCSD(T)": 0.67}, {"member": "e⁻ + MoCl3(OMe) → MoCl2(OMe) + Cl⁻", "ωB97M-V": -0.26, "PBE0-D3(BJ)": -0.13, "r²SCAN-D4": 0.02, "B2GP-PLYP-D3(BJ)": -0.05, "CCSD(T)": -0.19}, {"member": "e⁻ + MoCl4(OMe) → MoCl3(OMe) + Cl⁻", "ωB97M-V": -1.35, "PBE0-D3(BJ)": -1.14, "r²SCAN-D4": -0.96, "B2GP-PLYP-D3(BJ)": -0.98, "CCSD(T)": -1.12}], "agreement": {"margin": 0.05, "all methods": {"on_each_member's_sign": {"agree": 3, "disagree": 0, "too_close_to_tell": 1}, "on_each_pair's_order": {"agree": 5, "disagree": 0, "too_close_to_tell": 1}}, "PBE0-D3(BJ) against ωB97M-V": {"on_each_member's_sign": {"agree": 4, "disagree": 0}, "on_each_pair's_order": {"agree": 6, "disagree": 0}, "mean_difference": 0.1, "mean_absolute_difference_as_percent_of_the_mean_size": 13.3, "mean_absolute_difference_in_changes_between_members_as_percent_of_their_mean_size": 9.4}, "r²SCAN-D4 against ωB97M-V": {"on_each_member's_sign": {"agree": 3, "disagree": 0, "too_close_to_tell": 1}, "on_each_pair's_order": {"agree": 5, "disagree": 0, "too_close_to_tell": 1}, "mean_difference": 0.183, "mean_absolute_difference_as_percent_of_the_mean_size": 25.0, "mean_absolute_difference_in_changes_between_members_as_percent_of_their_mean_size": 19.6}, "B2GP-PLYP-D3(BJ) against ωB97M-V": {"on_each_member's_sign": {"agree": 3, "disagree": 0, "too_close_to_tell": 1}, "on_each_pair's_order": {"agree": 6, "disagree": 0}, "mean_difference": 0.2, "mean_absolute_difference_as_percent_of_the_mean_size": 26.7, "mean_absolute_difference_in_changes_between_members_as_percent_of_their_mean_size": 12.2}, "CCSD(T) against ωB97M-V": {"on_each_member's_sign": {"agree": 4, "disagree": 0}, "on_each_pair's_order": {"agree": 6, "disagree": 0}, "mean_difference": 0.095, "mean_absolute_difference_as_percent_of_the_mean_size": 12.7, "mean_absolute_difference_in_changes_between_members_as_percent_of_their_mean_size": 8.6}}}, {"quantity": "the threshold at 0 K of dissociative ionisation, in eV", "methods_and_checks": ["A threshold is the least energy that an electron has to bring for the parts at rest, with no barrier or resonance calculated, and a negative one means that the step gives out energy. Single points in PySCF, in a triple-zeta basis with diffuse functions (quadruple zeta for CCSD(T)), on ωB97X-D3(BJ) structures, with a shared spin–orbit shift and, unless the value is vertical, zero-point energy. A member may never have been made. Each ion has the lowest form that any start reached. Other isomers weren't searched for, and may lie lower. The check that follows covers only the members that are marked as within it. On 16 measured thresholds of dissociative ionisation (of halomethanes, three hydrides and three carbonyls), ωB97M-V is off by a mean of 0.25 eV (2.1%), which passes the limit of 3% that was set beforehand, as do its trends."], "members": [{"member": "e⁻ + MoCl(OMe) → Mo(OMe)⁺ + Cl + 2 e⁻", "ωB97M-V": 11.45, "PBE0-D3(BJ)": 11.45, "r²SCAN-D4": 11.49, "B2GP-PLYP-D3(BJ)": 11.4, "CCSD(T)": 11.42}, {"member": "e⁻ + MoCl2(OMe) → MoCl(OMe)⁺ + Cl + 2 e⁻", "ωB97M-V": 11.67, "PBE0-D3(BJ)": 11.62, "r²SCAN-D4": 11.6, "B2GP-PLYP-D3(BJ)": 11.54, "CCSD(T)": 11.55}, {"member": "e⁻ + MoCl3(OMe) → MoCl2(OMe)⁺ + Cl + 2 e⁻", "ωB97M-V": 11.39, "PBE0-D3(BJ)": 11.37, "r²SCAN-D4": 11.4, "B2GP-PLYP-D3(BJ)": 11.29, "CCSD(T)": 11.29}, {"member": "e⁻ + MoCl4(OMe) → MoCl3(OMe)⁺ + Cl + 2 e⁻", "ωB97M-V": 10.44, "PBE0-D3(BJ)": 10.42, "r²SCAN-D4": 10.44, "B2GP-PLYP-D3(BJ)": 10.37, "CCSD(T)": 10.42}], "agreement": {"margin": 0.05, "all methods": {"on_each_member's_sign": {"agree": 4, "disagree": 0}, "on_each_pair's_order": {"agree": 6, "disagree": 0}}, "PBE0-D3(BJ) against ωB97M-V": {"on_each_member's_sign": {"agree": 4, "disagree": 0}, "on_each_pair's_order": {"agree": 6, "disagree": 0}, "mean_difference": -0.0225, "mean_absolute_difference_as_percent_of_the_mean_size": 0.2, "mean_absolute_difference_in_changes_between_members_as_percent_of_their_mean_size": 4.0}, "r²SCAN-D4 against ωB97M-V": {"on_each_member's_sign": {"agree": 4, "disagree": 0}, "on_each_pair's_order": {"agree": 6, "disagree": 0}, "mean_difference": -0.005, "mean_absolute_difference_as_percent_of_the_mean_size": 0.3, "mean_absolute_difference_in_changes_between_members_as_percent_of_their_mean_size": 9.1}, "B2GP-PLYP-D3(BJ) against ωB97M-V": {"on_each_member's_sign": {"agree": 4, "disagree": 0}, "on_each_pair's_order": {"agree": 6, "disagree": 0}, "mean_difference": -0.0875, "mean_absolute_difference_as_percent_of_the_mean_size": 0.8, "mean_absolute_difference_in_changes_between_members_as_percent_of_their_mean_size": 7.2}, "CCSD(T) against ωB97M-V": {"on_each_member's_sign": {"agree": 4, "disagree": 0}, "on_each_pair's_order": {"agree": 6, "disagree": 0}, "mean_difference": -0.0675, "mean_absolute_difference_as_percent_of_the_mean_size": 0.6, "mean_absolute_difference_in_changes_between_members_as_percent_of_their_mean_size": 9.9}}}, {"quantity": "the threshold at 0 K of dissociative attachment, with the electron on what remains, in eV", "methods_and_checks": ["A threshold is the least energy that an electron has to bring for the parts at rest, with no barrier or resonance calculated, and a negative one means that the step gives out energy. Single points in PySCF, in a triple-zeta basis with diffuse functions (quadruple zeta for CCSD(T)), on ωB97X-D3(BJ) structures, with a shared spin–orbit shift and, unless the value is vertical, zero-point energy. A member may never have been made. Each ion has the lowest form that any start reached. Other isomers weren't searched for, and may lie lower. Thresholds of attachment aren't checked against measurements."], "members": [{"member": "e⁻ + MoCl(OMe) → Mo(OMe)⁻ + Cl", "ωB97M-V": 3.6, "PBE0-D3(BJ)": 3.78, "r²SCAN-D4": 3.83, "B2GP-PLYP-D3(BJ)": 3.75, "CCSD(T)": 3.52}, {"member": "e⁻ + MoCl2(OMe) → MoCl(OMe)⁻ + Cl", "ωB97M-V": 2.81, "PBE0-D3(BJ)": 2.75, "r²SCAN-D4": 2.88, "B2GP-PLYP-D3(BJ)": 2.86, "CCSD(T)": 2.71}, {"member": "e⁻ + MoCl3(OMe) → MoCl2(OMe)⁻ + Cl", "ωB97M-V": 1.6, "PBE0-D3(BJ)": 1.77, "r²SCAN-D4": 2.01, "B2GP-PLYP-D3(BJ)": 1.86, "CCSD(T)": 1.64}, {"member": "e⁻ + MoCl4(OMe) → MoCl3(OMe)⁻ + Cl", "note": "CCSD(T) is unsure, since its triples move it by 0.80 eV for this value.", "ωB97M-V": -0.25, "PBE0-D3(BJ)": 0.1, "r²SCAN-D4": 0.45, "B2GP-PLYP-D3(BJ)": 0.29, "CCSD(T)": 0.0}], "agreement": {"margin": 0.05, "all methods": {"on_each_member's_sign": {"agree": 3, "disagree": 1}, "on_each_pair's_order": {"agree": 6, "disagree": 0}}, "PBE0-D3(BJ) against ωB97M-V": {"on_each_member's_sign": {"agree": 3, "disagree": 1}, "on_each_pair's_order": {"agree": 6, "disagree": 0}, "mean_difference": 0.16, "mean_absolute_difference_as_percent_of_the_mean_size": 9.2, "mean_absolute_difference_in_changes_between_members_as_percent_of_their_mean_size": 9.7}, "r²SCAN-D4 against ωB97M-V": {"on_each_member's_sign": {"agree": 3, "disagree": 1}, "on_each_pair's_order": {"agree": 6, "disagree": 0}, "mean_difference": 0.352, "mean_absolute_difference_as_percent_of_the_mean_size": 17.1, "mean_absolute_difference_in_changes_between_members_as_percent_of_their_mean_size": 16.2}, "B2GP-PLYP-D3(BJ) against ωB97M-V": {"on_each_member's_sign": {"agree": 3, "disagree": 1}, "on_each_pair's_order": {"agree": 6, "disagree": 0}, "mean_difference": 0.25, "mean_absolute_difference_as_percent_of_the_mean_size": 12.1, "mean_absolute_difference_in_changes_between_members_as_percent_of_their_mean_size": 12.4}, "CCSD(T) against ωB97M-V": {"on_each_member's_sign": {"agree": 3, "disagree": 0, "too_close_to_tell": 1}, "on_each_pair's_order": {"agree": 6, "disagree": 0}, "mean_difference": 0.0275, "mean_absolute_difference_as_percent_of_the_mean_size": 5.7, "mean_absolute_difference_in_changes_between_members_as_percent_of_their_mean_size": 9.2}}}]}